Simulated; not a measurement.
{"formula": "BaPd5P3", "space_group": "Cmcm", "property": "electric field gradients and quadrupole couplings", "method": {"name": "r²SCAN", "program": "dft", "known_error": "In our tests on 74 crystals, 83 quadrupole couplings of various elements lay typically 10% from the measured ones, and within 25% four times in five, though small ones can be far off."}, "notes": ["The gradients are for atoms at rest. Vzz is the tensor's principal value of largest size. A coupling is the size of eQVzz/h, for the isotope's tabulated quadrupole moment Q (Stone, IAEA, INDC(NDS)-0833, 2021). A site's number counts its element's sites in the structure's order."], "caution": "Some of these results are doubtful; see the notes after them.", "structure": {"cell": {"a": 3.879, "b": 12.718, "c": 12.762}, "sites": [["Ba", "4c", 0, 0.1497, 0.25], ["Pd", "4a", 0, 0, 0], ["Pd", "8f", 0, 0.209, 0.5725], ["Pd", "8f", 0, 0.437, 0.1456], ["P", "4c", 0, 0.8734, 0.25], ["P", "8f", 0, 0.3863, 0.5365]], "relaxed_in": "r²SCAN", "starting_structure": "a calculated one from the Alexandria database"}, "values": {"sites": {"Ba": {"Vzz_1e21_V_per_m2": 8.01, "asymmetry": 0.09, "Vzz_axis": "along a", "isotope": "137Ba", "quadrupole_coupling_size_MHz": 45.7, "highest_NQR_line_MHz": 22.9}, "Pd1": {"Vzz_1e21_V_per_m2": null}, "Pd2": {"Vzz_1e21_V_per_m2": null}, "Pd3": {"Vzz_1e21_V_per_m2": null}, "P1": {"Vzz_1e21_V_per_m2": -1.79, "asymmetry": 0.53}, "P2": {"Vzz_1e21_V_per_m2": 1.44, "asymmetry": 0.44}}}, "ground_state": {"method": "r²SCAN", "program": "dft", "energy_above_hull_meV_per_atom": 3, "magnetic_order": "none"}, "notes_on_the_results": {"notes": ["In 10²¹ V/m², Vzz comes out as +2.25 (asymmetry 0.09) at Pd1, +2.67 (asymmetry 0.30) at Pd2 and +2.31 (asymmetry 0.71) at Pd3. That isn't given as a value, since it's what is left of large parts that cancel, on which our codes have disagreed.", "At P1 and P2, a coarser mesh of k-points may change the gradient by up to a quarter, or by 0.04 × 10²¹ V/m² where it is small."]}, "run_times": {"this_property": ["r²SCAN single point with electric field gradients, 2 runs (18 atoms): 20 s (324 k-points) and 31 s (640 k-points) on 16 vCPUs (AMD EPYC)."]}}